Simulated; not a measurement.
{"formula": "NaTlNpS3", "space_group": "P2_1/m", "property": "magnetic ground state among collinear orders", "method": {"name": "r²SCAN+rVV10", "program": "dft", "known_error": "On compounds of Ce, Yb and the actinides in our tests, it told rightly whether a magnet has a net moment or is an antiferromagnet in 29 of 41, and gave moments to 30 of 43 that have no magnetic order."}, "notes": ["The moments are spins alone, and a site's is that within a sphere whose radius is about 0.4 of its atom's shortest bond.", "A label such as S2 counts that element's sites, in the structure's order.", "The values with spin–orbit coupling rest on a further run, with no atom moved and the spins started along c. All the others leave it out. A small change in an actinide's spin doesn't show that the coupling matters little.", "A partly filled 5f shell has several states in r²SCAN, and a calculation can end in one that is up to 0.1 eV per atom above the lowest, with another gap and another ranking of the magnetic orders.", "The moments on neptunium are the spins alone, without the orbital moment, which opposes the spin and is usually as large or larger. The real moments on neptunium, and their order, may be quite different, or they may vanish.", "The fillings of the 5f orbitals in these states weren't compared, so some of the difference between them may not be a coupling of the spins.", "r²SCAN puts the filled 5f levels of neptunium too high and the empty ones too low, so the real gap may be much wider than r²SCAN's."], "caution": "Some of these results are doubtful; see the notes after them.", "values": {"magnetic_order": "antiferromagnetic", "kind_of_order_is_decided_in_this_method": false, "net_moment_μB_per_formula_unit": 0.0, "site_moments_μB": {"Np": [2.9, -2.9], "S2": [0.05, -0.05], "S3": [0.04, -0.04]}, "with_spin_orbit": {"sizes_of_spin_moments_μB": {"Np": 2.73}}, "without_it_on_the_same_k_points": {"sizes_of_spin_moments_μB": {"Np": 2.9}}, "list_of_orders": [{"order": "the ground state's order (spins opposed in none of the Np–Np pairs at 4.02 Å, all at 4.18 Å, none at 6.57 Å and none at 7.73 Å)", "energy_meV_per_magnetic_atom": -129}, {"order": "spins opposed in none of the Np–Np pairs at 4.02 Å, all at 4.18 Å, none at 6.57 Å and all at 7.73 Å", "energy_meV_per_magnetic_atom": -129}, {"order": "spins opposed in none of the Np–Np pairs at 4.02 Å, all at 4.18 Å, all at 6.57 Å and all at 7.73 Å", "energy_meV_per_magnetic_atom": -129}, {"order": "spins opposed in half of the Np–Np pairs at 4.02 Å, 3/4 at 4.18 Å, 1/4 at 6.57 Å and all at 7.73 Å", "energy_meV_per_magnetic_atom": -129}, {"order": "spins opposed in all of the Np–Np pairs at 4.02 Å, half at 4.18 Å, half at 6.57 Å and none at 7.73 Å", "energy_meV_per_magnetic_atom": -128}, {"order": "parallel spins", "energy_meV_per_magnetic_atom": 0}]}, "structure": {"cell": {"a": 7.697, "b": 4.044, "c": 9.656, "beta": 93.93}, "sites": [["Na", "2e", 0.2357, 0.25, 0.4865], ["Tl", "2e", 0.9446, 0.25, 0.8362], ["Np", "2e", 0.5766, 0.25, 0.1858], ["S", "2e", 0.3124, 0.25, 0.9796], ["S", "2e", 0.5657, 0.25, 0.6747], ["S", "2e", 0.875, 0.25, 0.3323]], "relaxed_in": "r²SCAN+rVV10", "starting_structure": "a calculated one from the Alexandria database"}, "ground_state": {"method": "r²SCAN+rVV10", "program": "dft", "energy_above_hull_meV_per_atom": 38}, "notes_on_the_results": {"notes": ["By their coarse meshes of k-points, the list's energies can be several meV off.", "The magnetic order is undecided, since the lowest states are too close to rank with confidence. One of them has a net moment of 0.8 μB per formula unit, and the values are for another. Spins are parallel out to 4.04 Å, and opposed in all of the Np–Np pairs at 4.22 Å. The spins form (001) layers 3.6 to 6.1 Å apart, two up and two down.", "This is the lowest state found from 13 collinear starts. The list's distances and energies, per Np, are from rougher runs with fewer k-points, on the structure relaxed from parallel spins. With the two compared states relaxed and with the full k-points, this state lies 131 meV per Np below parallel spins. The list leaves out further states, from −129 up. In the list, the state at 0 is a metal."]}}